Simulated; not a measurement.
{"material": "amorphous Si₆₀Al₄₀ oxynitride with 31% N", "nominal_atomic_percent": {"Al": 15.63, "N": 18.88, "O": 42.03, "Si": 23.45}, "how_its_cells_were_made": "The learned potential PET-MAD-S 1.6 cooled 6 melts of about 99 atoms (starting temperature 3900 to 4300 K) at 86 to 95 K/ps, with its pressure corrected to DFT's, to 45% of their starting temperature, and then to 300 K in a few ps. VASP, in r²SCAN+rVV10 without spin, then relaxed each glass's atoms and volume at 0 K. Springs kept the hot anions from pairing. So fast a quench leaves more disorder than a real glass has, and the composition may really crystallise or unmix.", "cell": "Number 6 of 6. One cell's values scatter about the glass's.", "atoms_in_the_cell": {"Al": 16, "N": 20, "O": 42, "Si": 24}, "structure": {"method": "A learned potential's quench, last relaxed in r²SCAN+rVV10 by our DFT code.", "cubic_cell_side_angstrom": 10.691, "positions_angstrom": {"Al": [[4.84, 1.93, 7.27], [10.41, 10.23, 8.56], [10.56, 1.49, 2.83], [1.22, 0.42, 0.66], [0.98, 10.48, 5.48], [5.56, 7.08, 0.68], [2.15, 2.81, 6.09], [4.61, 4.71, 7.62], [8.85, 6.19, 1.57], [2.06, 3.63, 1.65], [2.32, 7.97, 4.4], [3.52, 0.23, 4.75], [7.54, 2.83, 2.84], [7.38, 3.47, 6.09], [3.47, 1.43, 2.15], [1.04, 6.88, 1.53]], "N": [[5.95, 9.44, 4.36], [4.8, 8.3, 1.95], [6.24, 3.17, 7.57], [2.23, 7.06, 10.66], [8.95, 2.41, 6.01], [10.42, 5.76, 0.84], [5.18, 0.8, 5.79], [4.53, 5.5, 0.61], [10.08, 7.92, 2.12], [2.35, 9.67, 0.49], [9.07, 7.09, 4.74], [7.36, 6.57, 0.56], [7.84, 10.54, 5.55], [1.56, 1.83, 1.93], [5.52, 2.98, 10.26], [1.38, 6.47, 4.9], [8.52, 9.53, 3.11], [6.73, 1.12, 3.17], [6.2, 6.63, 3.97], [5.74, 9.13, 7.3]], "O": [[0.12, 8.73, 4.83], [9.6, 4.7, 7.03], [7.57, 5.1, 5.64], [0.72, 8.96, 9.13], [9.22, 2.51, 2.73], [0.86, 2.86, 7.21], [6.35, 0.25, 9.98], [2.19, 1.12, 5.56], [6.43, 3.1, 4.63], [10.54, 7.15, 7.09], [4.93, 5.86, 6.41], [10.56, 3.22, 0.03], [0.29, 0.82, 9.81], [4.33, 1.1, 8.7], [3.78, 3.22, 1.69], [3.25, 8.78, 8.65], [8.35, 9.51, 0.41], [3.28, 10.38, 2.94], [6.16, 5.37, 8.91], [10.46, 10.67, 1.67], [4.28, 0.87, 0.73], [8.69, 10.34, 8.72], [7.99, 4.23, 9.81], [9.39, 2.48, 8.5], [8.37, 5.28, 3.01], [10.45, 0.03, 6.8], [1.59, 3.68, 4.69], [4.06, 7.59, 4.53], [3.7, 3.24, 6.83], [8.55, 1.4, 0.0], [3.71, 5.1, 4.21], [5.4, 7.96, 9.83], [2.15, 8.03, 2.63], [8.63, 6.56, 8.75], [3.45, 5.35, 8.75], [4.09, 1.79, 3.8], [2.0, 4.43, 0.03], [6.37, 3.75, 1.97], [10.4, 0.66, 4.47], [1.72, 5.16, 2.54], [2.46, 9.49, 5.26], [0.35, 5.3, 8.94]], "Si": [[2.13, 8.57, 9.87], [3.17, 5.68, 10.28], [5.38, 8.1, 3.54], [9.36, 9.43, 1.63], [9.91, 5.96, 8.0], [6.57, 3.72, 9.15], [7.3, 10.4, 3.86], [9.99, 3.13, 7.14], [7.78, 5.97, 4.34], [9.55, 8.34, 3.73], [5.08, 1.3, 10.12], [5.11, 3.94, 1.0], [5.64, 1.72, 4.32], [7.55, 5.87, 9.75], [4.86, 8.68, 8.55], [4.81, 6.09, 4.87], [6.2, 10.02, 6.03], [9.24, 0.78, 5.77], [10.62, 7.1, 5.5], [9.83, 2.05, 9.95], [2.07, 5.1, 4.15], [7.92, 0.01, 10.07], [0.36, 4.75, 10.44], [3.25, 9.09, 1.85]]}}, "density": {"method": "The volume that VASP's r²SCAN+rVV10 gave after the learned potential's quench.", "known_error": "It was 4% from the measured density (root mean square) in 45 oxide glasses and dense films.", "g_per_cm3": 2.8}, "thermal_conductivity": {"method": "Calculated by the harmonic theory of Allen and Feldman, in r²SCAN+rVV10 without spin, by our plane-wave PAW DFT code. That relaxed the cell's atoms again at its volume, to 0.003 eV/Å, and found its force constants by perturbation theory, at 500 eV and Γ. They were interpolated to 4×4×4 wavevectors, with the long-ranged forces of the Born charges. A mode's diffusivity sums its couplings to the others by the heat flux, and we gave that sum's delta function a Gaussian's standard deviation of 1.6 meV, which is four spacings of the lower half of the modes. The modes have Bose–Einstein statistics, and the structure is frozen at every temperature. Anharmonicity, the long free paths of sound waves, any electrons' heat and a film's interfaces are left out.", "known_error": "It usually reads low, and it failed its check on films. For about 55 bulk oxide glasses at room temperature, it gave a median 0.8 of the measured value, and 0.65 to 1.1 for eight in ten. About a quarter of those were measured as diffusivities, which we multiplied by our own heat capacities. For 19 oxide and nitride films the median was 0.8 too, but that range was 0.5 to 1.6, and it predicted the changes between one laboratory's films no better than assuming none. In–Zn and In–Ga–Zn oxides read 0.45 to 0.75, and no oxide of Hf or Zr could be checked. Other temperatures are nearly unchecked, and the cold values can be much lower still, as Si₃N₄'s was at 100 K.", "at_300_k_w_per_m_k": 1.15, "along_x_y_and_z_at_300_k_w_per_m_k": [1.24, 1.08, 1.11], "by_temperature_w_per_m_k": {"100 K": 0.469, "150 K": 0.721, "200 K": 0.908, "250 K": 1.04, "300 K": 1.15, "400 K": 1.28, "500 K": 1.36, "600 K": 1.41}}, "dielectric_response": {"method": "Perturbation theory in r²SCAN+rVV10 by our DFT code, on a shifted 2×2×2 mesh, with the ions' part from the harmonic modes at Γ. One soft mode can dominate that part in a cell.", "known_error": "These weren't themselves checked against measurements. In 356 oxide cells both constants were a median 2% above those of a method in VASP, whose static constant erred by about 25% against measured oxides. That one was 1.6 to 1.8 times too high for five of nine films with much La or Zr, and only 0.4 to 0.6 of the four highest measured constants, those of Nb₂O₅, SrTa₂O₆, LaLuO₃ and a bismuth borate.", "electronic_dielectric_constant": 2.96, "static_dielectric_constant": 6.73, "mean_born_charges_e": {"Al": 2.79, "N": -2.16, "O": -1.82, "Si": 3.12}}, "run_times": ["r²SCAN+rVV10 relaxation, perturbation theory with a field and Allen–Feldman sums in our DFT code (102 atoms): 387 s on 16 vCPUs (AMD EPYC)."]}